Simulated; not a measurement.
{"formula": "In6SnBi", "space_group": "P4/mmm", "property": "Mössbauer parameters", "of": {"nucleus": "119Sn"}, "method": {"name": "r²SCAN", "program": "dft", "known_error": "In our tests its isomer shifts missed 27 measured ones by 0.12 mm/s on average, and its splittings were typically a quarter off, and too large for tin(II)."}, "notes": ["The parameters are for atoms at rest. Velocities are for the γ ray of 23.87 keV. The splitting has the sign of eQVzz, for the excited level's tabulated quadrupole moment Q of −132 mb (Stone, IAEA, INDC(NDS)-0833, 2021).", "The isomer shift is against CaSnO₃ or SnO₂, from the density at the nucleus by a straight line that is fitted to the measured shifts of 27 sites. How well it ranks similar crystals hasn't been tested.", "Spin–orbit coupling is left out, which can move the gradients at and beside In, Sn and Bi. In our tests it moved some heavy elements' by next to nothing, and Bi's in Bi₂Se₃ by over half.", "The remaining notes are on the crystal's structure and ground state.", "r²SCAN puts grey tin, the reference for Sn, about 0.1 eV per atom too far below white tin, the metal (against the real difference in Mehl et al., arXiv:2010.07168). So a metal's formation energy can be about 0.1 eV too high for each Sn atom, as our fit to measured intermetallics also finds, with a wide scatter. That changes its energy above the hull only where elemental Sn is a competing phase."], "structure": {"cell": {"a": 4.971, "c": 8.866}, "sites": [["In", "1a", 0, 0, 0], ["In", "1b", 0, 0, 0.5], ["In", "4i", 0, 0.5, 0.2439], ["Sn", "1c", 0.5, 0.5, 0], ["Bi", "1d", 0.5, 0.5, 0.5]], "relaxed_in": "r²SCAN", "starting_structure": "a calculated one from the Alexandria database"}, "values": {"sites": {"Sn": {"isomer_shift_mm_per_s": 2.81, "quadrupole_splitting_mm_per_s": 0.25, "Vzz_1e21_V_per_m2": -3.03, "asymmetry": 0, "Vzz_axis": "along c"}}}, "ground_state": {"method": "r²SCAN", "program": "dft", "energy_above_hull_meV_per_atom": 74, "magnetic_order": "none"}, "notes_on_the_results": {"notes": ["By Löwdin's projections, Sn's valence shell holds 1.57 s and 2.31 p electrons, of which the p orbital along the axis of Vzz holds 0.79 electrons, and the two across it 0.76 each on average. These counts move charge from anions to cations, so they compare only between sites with like neighbours, and to about 0.03 electron. In our tests an imbalance of under 0.2 electron followed the gradient poorly. In a few test crystals an s electron was worth about +3.6 mm/s of shift, and a p electron −0.4."]}, "run_times": {"this_property": ["r²SCAN single point with electric field gradients (8 atoms, 1,960 k-points): 13 s on 16 vCPUs (AMD EPYC).", "r²SCAN single point with electric field gradients (8 atoms, 810 k-points): 19 s on 4 vCPUs (AMD EPYC).", "r²SCAN single point (8 atoms, 432 k-points): 26 s on 4 vCPUs (AMD EPYC).", "Together these used 6.5 vCPU-minutes."]}}